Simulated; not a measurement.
{"material": "arsenene on WSTe", "family": "stacked monolayers of unlike semiconductors", "design": {"first": "WSTe", "second": "arsenene"}, "what": "The band offsets of one monolayer on another. The barrier for an electron is the second sheet's conduction edge less the first's, and for a hole the first's valence edge less the second's. Where a sheet's two faces are of different elements, the one named last faces the other sheet. A polar sheet's free structure may be given either way up. No sheet's stability was tested. Structures are Cartesian, in Å.", "method": "Each free sheet is relaxed in r²SCAN+rVV10 within its structure type, after a rough relaxation in PBEsol. Its band edges against the vacuum are HSE06's, with r²SCAN's shift by spin–orbit coupling. A slightly strained common cell, relaxed in r²SCAN+rVV10, adds the dipole that joining makes. It stands for a twisted or incommensurate stack, on which the spacing and binding depend. The sheets' mixing of states and screening of each other are left out, as are excitons, and an alloy is one ordered cell. All is in VASP, without spin polarisation.", "check_against_measurements": {"summary": "No barrier for electrons was scored against a measurement in this family. Five between dichalcogenides of Mo, W or Pt were missed by 0.07 eV on average (Baranowski 2017, Li 2021, Catanzaro 2023, Zhao 2024, Zhang 2025). The one that was found for another sheet, from MoS₂ into BN, is converted from two measurements for holes that disagree (Xing 2020, Huberich 2026), and the calculation is 1.3 eV under their mean. The barrier for holes failed its check, mostly through doubtful measurements that it missed by up to 2.8 eV, as from WSe₂ into SnS₂ (Zribi 2019). It was 0.4 to 0.5 eV too small into BN from three dichalcogenides (Ulstrup 2019, Sushko 2020, Magorrian 2022), and 0.4 too large from MoSe₂ into PbI₂ (Xiao 2020). From WS₂ into GaS it is 0.97 eV, against 0.58 for stoichiometric GaS and 0.92 for a sulphur-poor film (Lu 2021). The least change below is a guess from those misses. No binding energy was checked.", "properties": {"barrier for electrons": {"bar": "unchecked", "least_change_taken_as_resolved": "0.6 eV"}}, "failed": {"barrier for holes": "an error in a change of 1.12 eV, against a bar of 0.35 and 1.07 for predicting no change, mostly through three doubtful measurements among nine"}}, "caution": "Some of these results are doubtful; see the notes after them.", "first": {"name": "WSTe", "formula": "WTeS", "structure_type": "trigonal prisms, like MoS₂", "edges_against_the_facing_vacuum_eV": {"r2SCAN": {"valence": -4.419, "conduction": -3.064}, "HSE06": {"valence": -4.64, "conduction": -2.903}, "HSE06_with_spin_orbit_shift": {"valence": -4.597, "conduction": -2.948}}, "edges_in_this_cell's_zone": ["0.06 Å⁻¹ from Γ", "K"], "gap_eV": 1.649, "least_direct_gap_eV": 1.746, "vacuum_rise_from_far_to_facing_side_eV": -1.481, "before_relaxing": {"symbols": ["S", "W", "Te"], "cell": [[3.1702, 0.0, 0.0], [-1.5851, 2.745474, 0.0], [0.0, 0.0, 17.635568]], "positions": [[0.0, 1.830316, 7.0], [0.0, 0.0, 8.583144], [0.0, 1.830316, 10.635568]]}, "relaxed": {"symbols": ["S", "W", "Te"], "cell": [[3.349885, 0.0, 0.0], [-1.674943, 2.901086, 0.0], [0.0, 0.0, 17.371237]], "positions": [[-0.0, 1.934057, 7.0], [-0.0, 0.0, 8.476005], [-0.0, 1.934057, 10.371237]]}}, "second": {"name": "arsenene", "formula": "As", "structure_type": "a buckled honeycomb", "edges_against_the_facing_vacuum_eV": {"r2SCAN": {"valence": -5.662, "conduction": -3.724}, "HSE06": {"valence": -5.839, "conduction": -3.596}, "HSE06_with_spin_orbit_shift": {"valence": -5.713, "conduction": -3.596}}, "edges_in_this_cell's_zone": ["Γ", "0.68 Å⁻¹ from Γ"], "gap_eV": 2.117, "least_direct_gap_eV": 2.726, "vacuum_rise_from_far_to_facing_side_eV": 0.0, "before_relaxing": {"symbols": ["As", "As"], "cell": [[3.5224, 0.0, 0.0], [-1.7612, 3.050488, 0.0], [0.0, 0.0, 15.236379]], "positions": [[0.0, 0.0, 7.0], [0.0, 2.033659, 8.236379]]}, "relaxed": {"symbols": ["As", "As"], "cell": [[3.564019, 0.0, 0.0], [-1.78201, 3.086531, 0.0], [0.0, 0.0, 15.377451]], "positions": [[0.0, 0.0, 7.0], [0.0, 2.057687, 8.377451]]}}, "alignment": "type II, with electrons in arsenene and holes in WSTe, 1.12 eV apart", "barriers_from_first_into_second_eV": {"electron": -0.529, "hole": 0.996}, "stack": {"principal_strains": [[0.0112, 0.0112], [-0.0108, -0.0108]], "spacing_A": 3.868, "rigid_binding_meV_per_A2": 14.31, "rise_of_second_sheet_by_the_dipole_eV": 0.119, "before_relaxing": {"symbols": ["S", "W", "Te", "S", "W", "Te", "S", "W", "Te", "S", "W", "Te", "S", "W", "Te", "S", "W", "Te", "S", "W", "Te", "S", "W", "Te", "S", "W", "Te", "S", "W", "Te", "S", "W", "Te", "S", "W", "Te", "S", "W", "Te", "As", "As", "As", "As", "As", "As", "As", "As", "As", "As", "As", "As", "As", "As", "As", "As", "As", "As", "As", "As", "As", "As", "As", "As"], "cell": [[12.212888, 0.0, 0.0], [-6.106446, 10.576672, 0.0], [0.0, 0.0, 22.231688]], "positions": [[-1.409181, 8.407098, 7.0], [-2.81836, 9.763081, 8.476005], [-1.409181, 8.407098, 10.371237], [1.878905, 7.593508, 7.0], [0.469725, 8.949491, 8.476005], [1.878905, 7.593508, 10.371237], [5.16699, 6.779918, 7.0], [3.757811, 8.135901, 8.476005], [5.16699, 6.779918, 10.371237], [8.455075, 5.966328, 7.0], [7.045896, 7.322311, 8.476005], [8.455075, 5.966328, 10.371237], [-0.469728, 5.152737, 7.0], [-1.878907, 6.508721, 8.476005], [-0.469728, 5.152737, 10.371237], [2.818358, 4.339147, 7.0], [1.409179, 5.695131, 8.476005], [2.818358, 4.339147, 10.371237], [6.106443, 3.525557, 7.0], [4.697264, 4.881541, 8.476005], [6.106443, 3.525557, 10.371237], [9.394529, 2.711967, 7.0], [7.98535, 4.067951, 8.476005], [9.394529, 2.711967, 10.371237], [0.469726, 1.898377, 7.0], [-0.939453, 3.25436, 8.476005], [0.469726, 1.898377, 10.371237], [3.757811, 1.084787, 7.0], [2.348632, 2.44077, 8.476005], [3.757811, 1.084787, 10.371237], [7.045897, 0.271197, 7.0], [5.636718, 1.62718, 8.476005], [7.045897, 0.271197, 10.371237], [4.227537, 10.034278, 7.0], [8.924803, 0.81359, 8.476005], [4.227537, 10.034278, 10.371237], [-4.697266, 9.220688, 7.0], [0.0, 0.0, 8.476005], [-4.697266, 9.220688, 10.371237], [9.469666, 1.932779, 15.231688], [8.451926, 0.17, 13.854237], [6.416443, 7.221114, 15.231688], [5.398703, 5.458336, 13.854237], [6.416444, 3.695557, 15.231688], [5.398703, 1.932779, 13.854237], [6.416444, 0.17, 15.231688], [-0.707742, 8.983893, 13.854237], [3.363221, 8.983893, 15.231688], [2.34548, 7.221115, 13.854237], [3.363221, 5.458336, 15.231688], [2.345481, 3.695558, 13.854237], [3.363222, 1.932779, 15.231688], [2.345481, 0.17, 13.854237], [0.309999, 7.221114, 15.231688], [-0.707741, 5.458336, 13.854237], [0.31, 3.695557, 15.231688], [-0.707741, 1.932779, 13.854237], [0.31, 0.17, 15.231688], [5.398702, 8.983893, 13.854237], [-2.743223, 8.983893, 15.231688], [-3.760964, 7.221115, 13.854237], [-2.743223, 5.458336, 15.231688], [8.451925, 3.695558, 13.854237]]}, "relaxed": {"symbols": ["S", "W", "Te", "S", "W", "Te", "S", "W", "Te", "S", "W", "Te", "S", "W", "Te", "S", "W", "Te", "S", "W", "Te", "S", "W", "Te", "S", "W", "Te", "S", "W", "Te", "S", "W", "Te", "S", "W", "Te", "S", "W", "Te", "As", "As", "As", "As", "As", "As", "As", "As", "As", "As", "As", "As", "As", "As", "As", "As", "As", "As", "As", "As", "As", "As", "As", "As"], "cell": [[12.212888, 0.0, 0.0], [-6.106446, 10.576672, 0.0], [0.0, 0.0, 22.605103]], "positions": [[-1.409518, 8.406898, 7.001204], [-2.820124, 9.763334, 8.464593], [-1.411754, 8.40486, 10.343468], [1.878186, 7.593786, 7.000901], [0.46797, 8.950147, 8.463078], [1.875795, 7.595334, 10.341279], [5.166988, 6.780651, 7.001158], [3.757963, 8.137533, 8.463796], [5.166386, 6.7819, 10.34624], [8.454326, 5.966623, 7.001284], [7.045577, 7.323164, 8.464948], [8.455456, 5.963148, 10.346124], [-0.46988, 5.152946, 7.000656], [-1.879601, 6.507782, 8.462588], [-0.468162, 5.150829, 10.340022], [2.818511, 4.338756, 7.000789], [1.40957, 5.695552, 8.46144], [2.820505, 4.342245, 10.343001], [6.106491, 3.525606, 7.001263], [4.698579, 4.882534, 8.46413], [6.107243, 3.526236, 10.349658], [9.394672, 2.711548, 7.00141], [7.985575, 4.066783, 8.46484], [9.395873, 2.709851, 10.347363], [0.470179, 1.897704, 7.0], [-0.938593, 3.252255, 8.463142], [0.472395, 1.898772, 10.345667], [3.75754, 1.084512, 7.001477], [2.348851, 2.440401, 8.463996], [3.758151, 1.085935, 10.34786], [7.046088, 0.271486, 7.001644], [5.636167, 1.627915, 8.465199], [7.04308, 0.271468, 10.347848], [4.227631, 10.034752, 7.000335], [8.925069, 0.813107, 8.46498], [4.226021, 10.035054, 10.347559], [-4.697832, 9.220615, 7.000316], [-3.7e-05, -0.000213, 8.465172], [-4.697572, 9.220238, 10.347831], [9.46842, 1.934553, 15.602225], [8.454533, 0.170859, 14.211405], [6.416235, 7.220534, 15.601016], [5.399747, 5.454995, 14.211753], [6.416332, 3.694098, 15.602253], [5.399345, 1.932349, 14.209647], [6.418157, 0.171371, 15.602296], [-0.704636, 8.986141, 14.214581], [3.364799, 8.984273, 15.602381], [2.347129, 7.219377, 14.217293], [3.363805, 5.455645, 15.603544], [2.343571, 3.69255, 14.215384], [3.364639, 1.931551, 15.602316], [2.347257, 0.170183, 14.211539], [0.311349, 7.222746, 15.605103], [-0.707948, 5.460073, 14.218398], [0.308919, 3.694637, 15.604124], [-0.711407, 1.934005, 14.213094], [0.309561, 0.169959, 15.60021], [5.398787, 8.982748, 14.211515], [-2.741844, 8.984457, 15.601818], [-3.761067, 7.222897, 14.212713], [-2.745674, 5.458886, 15.603049], [8.449501, 3.696989, 14.210977]]}}, "notes_on_the_results": {"warnings": ["One barrier is too near zero for this method to settle the type of alignment."]}, "run_times": ["r²SCAN+rVV10 relaxation of a free sheet in VASP, on 10×10 k-points (3 atoms): 247 s on 16 vCPUs (Intel Xeon).", "r²SCAN and HSE06 bands of a free sheet in VASP, on 18×18 k-points, 2 runs (2 to 3 atoms): 73 to 421 s each on 16 vCPUs (AMD EPYC).", "r²SCAN bands of a free sheet with spin–orbit coupling in VASP, on 36×36 k-points, 2 runs (2 to 3 atoms): 79 to 406 s each on 16 vCPUs (AMD EPYC, Intel Xeon).", "r²SCAN+rVV10 relaxation of a free sheet in VASP, on 9×9 k-points (2 atoms): 162 s on 16 vCPUs (AMD EPYC).", "r²SCAN+rVV10 search for the stack's spacing in VASP, on 2×2 k-points (63 atoms): 1,973 s on 60 vCPUs (AMD EPYC).", "r²SCAN+rVV10 relaxation of the stack in VASP, on 2×2 k-points (63 atoms): 1,330 s on 60 vCPUs (AMD EPYC).", "r²SCAN+rVV10 energy and dipole of the stack in VASP, on 2×2 k-points (63 atoms): 601 s on 60 vCPUs (AMD EPYC).", "r²SCAN+rVV10 energy and dipole of the stack's lower sheet in VASP, on 2×2 k-points (39 atoms): 437 s on 60 vCPUs (AMD EPYC).", "r²SCAN+rVV10 energy and dipole of the stack's upper sheet in VASP, on 2×2 k-points (24 atoms): 188 s on 60 vCPUs (AMD EPYC)."]}